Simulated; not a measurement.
{"material": "amorphous SiO₂/largely crystalline HfO₂ with an oxide layer of 50% La and 50% Pm", "family": "dipole layers between amorphous silica and largely crystalline hafnia", "design": {"dopant": "La", "codopant": "Pm", "share": 50}, "added_cations_1e14_per_cm2": {"La": 3.63, "Pm": 3.63}, "method": "Learned potentials made this structure. NEP89 quenched the two films, and PET-MAD relaxed them, and then, with every mass set to 25 u, melted the middle of the stack at 5000 K, held it at 3200 K for 4.5 ps, cooled it to 1400 K in 9 ps and then to 100 K, and relaxed it. r²SCAN in our DFT code at 500 eV (PAW, Γ point, dipole correction) then relaxed it for up to 12 steps, towards 0.12 eV/Å. Atoms tagged 0 stayed where the potentials put them, and those tagged 2 moved as one body. The undoped stacks' and crystalline oxides' values were calculated beforehand in our DFT code, with the same PAW files. A threshold shift is the vacuum step of a blank, which is the same stack with a layer of HfO₂, less this stack's. The learned potential is poor for open 4f shells, so it melted La in place of Pm, and only the DFT relaxation tells the two apart. There Pm is trivalent, with its 4f electrons held in the core, so their levels are left out of the gap.", "check_against_measurements": "This method missed its check: for six elements, differences between mean shifts were 0.32 V off, where 0.25 was allowed and predicting no change gives 0.44. That supports a large change's direction, and not its size. The other quantities are unchecked. No measured shift was compared for Pm.", "limits": "There is no silicon channel, gate metal or fixed charge, and the layer was put at the interface by hand. The potentials have no explicit long-range electrostatics. PET-MAD's energies favour large dipoles more than r²SCAN's do, so it probably exaggerates differences between layers. The slab's free faces can set its gap. The melt's height is fixed by an assumed volume for each oxide, which the added thickness mostly repeats.", "note": "This is one small glass. Its step scatters from glass to glass by 0.6 to 1.2 V, depending on the layer, so only the mean of many is a prediction. A state's shares are as our DFT code divides it among the atoms, and another division would give other shares.", "caution": "Some of these results are doubtful; see the notes after them.", "zero_of_the_shifts": "The blank only adds HfO₂ to HfO₂, which should shift nothing, yet its vacuum step lies 0.26 ± 0.05 V from that of the stack with no layer, for an unknown cause. So the zero of these shifts is unsure by about that much, and those from the blank were mostly more negative than the measured ones.", "threshold_shift_of_all_cells_V": {"mean": -0.675, "standard_error": 0.064, "cells": 128, "mean_from_the_stack_with_no_layer": -0.411}, "r2SCAN": {"vacuum_step_hafnia_less_silica_eV": -1.475, "slab_gap_eV": 4.142, "highest_filled_state_shares": {"O": 0.95, "Si": 0.0, "Hf": 0.04, "La": 0.0, "Pm": 0.0}, "lowest_empty_state_shares": {"O": 0.4, "Si": 0.0, "Hf": 0.32, "La": 0.27, "Pm": 0.01}, "threshold_shift_V": -0.383, "largest_force_left_eV_per_angstrom": 0.098, "dopants": {"La": {"effective_coordination_number": 5.96, "oxygen_bond_angstrom": 2.459, "share_of_its_oxygens_on_Si": 0.18, "share_of_its_oxygens_on_Hf": 0.82}, "Pm": {"effective_coordination_number": 4.57, "oxygen_bond_angstrom": 2.307, "share_of_its_oxygens_on_Si": 0.44, "share_of_its_oxygens_on_Hf": 0.56}}, "Si_O_Si_bridges": 43, "oxygens_on_one_Si": 10, "O_O_bonds": 0}, "structure_from_the_learned_potentials": {"cell_angstrom": [10.5, 10.5, 30.0], "elements": "O O Si O Si O O O O O Si Si O O O O O O O Si O O Si O O O O O Si O O O O Si O Si O Si O O Si O O O Si O O O Si O Si Si Si Si Si O O O O O O O O O Si Si Si Si O Si O Si Hf O O O Hf Hf O O O O O O Hf Hf O O O O O O O O O O O O O O O Hf Hf O O Hf Hf O O Hf Hf O O O Hf O O Hf Hf Hf O Hf O O O O O Hf O O Hf Hf O Hf O O O O Hf Hf O O Hf Hf O O La O Pm O La O La La O Pm O Pm O O O Pm O O", "tags": "00010011011110000011101100110101000001010110010010111111110011111000000011221221212122212111122122222211211112222122112211212112221121111212111211111111111111111111", "positions_angstrom": [[3.497, 2.172, 6.47], [4.709, 10.22, 8.798], [0.591, 2.062, 8.832], [7.334, 2.483, 9.483], [2.102, 1.363, 6.481], [1.678, 7.81, 5.373], [0.733, 1.998, 10.406], [6.041, 3.742, 15.79], [9.574, 1.588, 8.489], [8.587, 0.398, 10.678], [6.918, 3.966, 9.895], [9.188, 5.275, 11.685], [3.933, 4.45, 12.768], [1.025, 2.388, 5.815], [9.637, 4.157, 6.564], [4.038, 8.484, 6.025], [7.383, 0.137, 8.44], [5.687, 0.768, 6.63], [3.617, 5.598, 10.327], [4.098, 4.342, 11.159], [9.929, 6.293, 10.681], [10.448, 8.305, 9.106], [4.523, 0.98, 9.801], [8.22, 4.426, 10.705], [1.365, 6.654, 7.753], [8.922, 6.267, 8.184], [8.2, 8.192, 10.28], [2.347, 7.849, 10.022], [2.509, 8.99, 6.131], [9.447, 9.246, 12.54], [2.26, 10.498, 5.605], [3.056, 0.755, 10.528], [4.19, 7.248, 8.401], [8.236, 1.189, 9.308], [9.948, 6.637, 5.838], [6.011, 10.142, 7.772], [7.526, 5.428, 6.144], [3.831, 7.17, 9.982], [5.747, 3.474, 6.545], [6.774, 5.722, 18.956], [4.978, 2.168, 7.085], [8.258, 5.83, 12.871], [1.697, 4.013, 14.248], [4.911, 2.234, 8.728], [9.001, 5.64, 6.692], [3.842, 4.988, 15.173], [5.216, 6.1, 6.505], [1.629, 1.094, 8.029], [2.162, 1.956, 11.129], [0.963, 3.523, 8.192], [5.331, 5.183, 15.869], [9.306, 7.231, 9.496], [5.843, 0.344, 12.569], [3.341, 3.817, 14.162], [8.374, 9.434, 11.386], [5.669, 4.032, 10.93], [4.848, 7.712, 11.08], [1.633, 2.075, 12.659], [6.573, 4.87, 8.598], [2.074, 9.091, 7.683], [10.02, 2.466, 14.264], [5.502, 1.002, 11.1], [8.948, 4.791, 16.019], [3.892, 2.388, 14.592], [0.611, 3.194, 13.327], [6.244, 4.941, 6.991], [4.938, 7.596, 7.033], [1.471, 7.997, 8.679], [6.199, 8.6, 7.305], [1.042, 6.544, 6.154], [1.518, 5.007, 5.87], [0.704, 3.779, 6.59], [9.993, 6.861, 20.495], [3.319, 3.534, 19.727], [6.394, 6.548, 22.812], [9.894, 4.025, 22.622], [5.575, 1.709, 15.681], [8.144, 5.432, 23.104], [8.14, 9.312, 24.558], [8.702, 7.853, 19.372], [6.394, 4.023, 22.62], [1.536, 4.506, 17.38], [2.894, 6.547, 22.814], [2.934, 6.145, 19.017], [4.644, 5.433, 23.104], [1.142, 0.185, 23.09], [8.147, 6.873, 24.624], [6.509, 0.167, 18.828], [9.893, 1.304, 22.804], [1.542, 9.95, 14.892], [8.255, 5.778, 21.064], [8.043, 0.271, 21.037], [2.771, 0.49, 18.881], [4.641, 9.312, 24.562], [4.644, 6.872, 24.627], [6.122, 3.305, 19.575], [6.391, 9.276, 22.609], [4.642, 4.059, 24.573], [9.894, 6.55, 22.802], [4.642, 1.617, 24.619], [9.894, 9.278, 22.607], [6.395, 8.022, 24.195], [3.452, 9.543, 14.974], [4.621, 0.923, 20.937], [2.894, 9.273, 22.608], [4.854, 4.895, 19.225], [8.047, 4.227, 19.652], [10.207, 0.801, 16.687], [9.658, 0.068, 19.082], [1.143, 5.433, 23.103], [9.894, 8.02, 24.189], [1.144, 4.059, 24.575], [1.143, 1.616, 24.621], [3.704, 7.683, 14.556], [2.894, 8.022, 24.195], [2.893, 1.299, 22.803], [8.182, 2.758, 21.025], [6.515, 1.501, 20.495], [9.894, 2.766, 24.202], [6.393, 2.765, 24.2], [3.166, 9.014, 17.036], [2.967, 7.433, 20.579], [8.142, 4.058, 24.577], [4.695, 1.7, 17.463], [2.892, 4.023, 22.619], [4.681, 6.019, 20.916], [1.236, 5.732, 21.015], [4.642, 0.183, 23.088], [1.139, 6.871, 24.624], [6.393, 1.3, 22.806], [8.294, 0.388, 17.562], [9.761, 1.467, 20.447], [8.143, 1.616, 24.623], [2.708, 1.66, 20.447], [4.376, 8.584, 19.752], [4.645, 9.962, 13.266], [1.152, 8.116, 20.049], [1.142, 9.311, 24.561], [1.535, 4.551, 19.349], [8.143, 0.186, 23.089], [5.142, 10.207, 16.006], [0.852, 2.712, 19.789], [4.516, 10.324, 18.056], [2.893, 2.765, 24.198], [9.912, 5.283, 19.122], [6.317, 6.17, 15.072], [9.892, 10.378, 14.508], [0.429, 7.5, 16.988], [10.299, 3.099, 16.777], [6.908, 9.585, 12.212], [6.592, 7.757, 20.472], [7.571, 1.579, 16.128], [0.954, 9.584, 17.988], [2.494, 6.566, 16.576], [10.292, 4.225, 12.363], [5.615, 7.585, 13.141], [8.48, 9.23, 16.497], [8.728, 6.95, 17.08], [8.814, 2.546, 18.608], [1.099, 0.573, 21.05], [3.075, 3.2, 10.71], [7.858, 3.99, 14.283], [4.785, 5.621, 17.317], [6.414, 1.426, 13.615]]}, "structure_after_r2SCAN": {"cell_angstrom": [10.5, 10.5, 30.0], "elements": "O O Si O Si O O O O O Si Si O O O O O O O Si O O Si O O O O O Si O O O O Si O Si O Si O O Si O O O Si O O O Si O Si Si Si Si Si O O O O O O O O O Si Si Si Si O Si O Si Hf O O O Hf Hf O O O O O O Hf Hf O O O O O O O O O O O O O O O Hf Hf O O Hf Hf O O Hf Hf O O O Hf O O Hf Hf Hf O Hf O O O O O Hf O O Hf Hf O Hf O O O O Hf Hf O O Hf Hf O O La O Pm O La O La La O Pm O Pm O O O Pm O O", "tags": "00010011011110000011101100110101000001010110010010111111110011111000000011221221212122212111122122222211211112222122112211212112221121111212111211111111111111111111", "positions_angstrom": [[3.497, 2.172, 6.47], [4.709, 10.22, 8.798], [0.591, 2.062, 8.832], [7.379, 2.507, 9.497], [2.102, 1.363, 6.481], [1.678, 7.81, 5.373], [0.827, 2.029, 10.393], [6.251, 4.024, 15.704], [9.574, 1.588, 8.489], [8.61, 0.385, 10.664], [6.97, 3.994, 9.9], [9.42, 5.218, 11.584], [4.198, 4.932, 12.741], [1.025, 2.388, 5.815], [9.637, 4.157, 6.564], [4.038, 8.484, 6.025], [7.383, 0.137, 8.44], [5.687, 0.768, 6.63], [3.574, 5.47, 10.155], [4.179, 4.431, 11.189], [10.094, 6.246, 10.555], [10.448, 8.305, 9.106], [4.563, 0.986, 9.798], [8.256, 4.505, 10.702], [1.365, 6.654, 7.753], [8.922, 6.267, 8.184], [8.29, 8.149, 10.373], [2.337, 7.801, 10.022], [2.509, 8.99, 6.131], [9.517, 9.4, 12.611], [2.26, 10.498, 5.605], [3.113, 0.812, 10.554], [4.19, 7.248, 8.401], [8.236, 1.189, 9.308], [9.948, 6.637, 5.838], [6.011, 10.142, 7.772], [7.526, 5.428, 6.144], [3.791, 7.072, 9.947], [5.747, 3.474, 6.545], [7.184, 6.261, 18.837], [4.978, 2.168, 7.085], [8.725, 5.814, 12.882], [1.958, 4.171, 13.996], [4.911, 2.234, 8.728], [9.001, 5.64, 6.692], [3.977, 5.192, 15.188], [5.216, 6.1, 6.505], [1.629, 1.094, 8.029], [2.183, 1.936, 11.238], [0.963, 3.523, 8.192], [5.516, 5.447, 15.731], [9.342, 7.211, 9.494], [5.98, 0.378, 12.497], [3.594, 4.11, 14.037], [8.458, 9.437, 11.425], [5.702, 4.015, 10.901], [4.82, 7.55, 11.049], [1.489, 1.922, 12.737], [6.573, 4.87, 8.598], [2.074, 9.091, 7.683], [10.146, 2.98, 14.334], [5.609, 1.001, 11.034], [9.244, 5.312, 16.19], [4.208, 2.676, 14.348], [0.775, 3.339, 13.242], [6.244, 4.941, 6.991], [4.938, 7.596, 7.033], [1.471, 7.997, 8.679], [6.199, 8.6, 7.305], [1.042, 6.544, 6.154], [1.518, 5.007, 5.87], [0.704, 3.779, 6.59], [10.433, 7.368, 20.432], [3.745, 3.998, 19.624], [6.822, 7.072, 22.727], [10.322, 4.549, 22.538], [5.886, 1.983, 15.471], [8.572, 5.957, 23.02], [8.567, 9.836, 24.473], [9.126, 8.37, 19.336], [6.822, 4.548, 22.536], [1.867, 4.884, 17.335], [3.321, 7.071, 22.729], [3.349, 6.592, 18.939], [5.071, 5.958, 23.019], [1.57, 0.709, 23.005], [8.574, 7.397, 24.54], [6.9, 0.683, 18.739], [10.32, 1.828, 22.719], [1.772, 10.251, 15.014], [8.668, 6.284, 20.978], [8.458, 0.796, 20.954], [3.172, 0.923, 18.814], [5.069, 9.837, 24.477], [5.071, 7.396, 24.543], [6.543, 3.814, 19.469], [6.818, 9.8, 22.524], [5.069, 4.583, 24.489], [10.321, 7.074, 22.718], [5.069, 2.141, 24.534], [10.322, 9.803, 22.522], [6.822, 8.546, 24.11], [3.681, 9.836, 14.989], [5.042, 1.436, 20.855], [3.321, 9.798, 22.523], [5.269, 5.382, 19.122], [8.467, 4.747, 19.534], [10.519, 1.314, 16.562], [10.033, 0.602, 18.974], [1.57, 5.957, 23.018], [10.322, 8.545, 24.105], [1.572, 4.583, 24.49], [1.57, 2.14, 24.536], [3.828, 7.954, 14.588], [3.321, 8.546, 24.11], [3.32, 1.824, 22.718], [8.618, 3.285, 20.896], [6.928, 2.008, 20.397], [10.321, 3.29, 24.118], [6.821, 3.29, 24.116], [3.508, 9.368, 17.032], [3.381, 7.901, 20.493], [8.57, 4.583, 24.492], [5.008, 2.048, 17.273], [3.319, 4.547, 22.534], [5.103, 6.502, 20.829], [1.666, 6.229, 20.938], [5.069, 0.708, 23.004], [1.566, 7.396, 24.54], [6.82, 1.824, 22.722], [8.658, 0.891, 17.454], [10.186, 1.954, 20.365], [8.57, 2.141, 24.538], [3.128, 2.123, 20.346], [4.818, 9.042, 19.678], [4.731, 10.081, 13.193], [1.584, 8.597, 19.958], [1.57, 9.836, 24.476], [1.949, 5.004, 19.294], [8.571, 0.711, 23.004], [5.448, 10.505, 15.904], [1.266, 3.191, 19.729], [4.892, 10.726, 17.964], [3.321, 3.29, 24.114], [10.332, 5.823, 19.056], [6.43, 6.352, 14.761], [10.146, 10.759, 14.424], [0.779, 7.939, 17.013], [10.642, 3.582, 16.72], [6.949, 9.54, 12.174], [7.011, 8.235, 20.408], [7.876, 1.988, 15.954], [1.304, 10.091, 17.832], [2.78, 6.95, 16.554], [10.608, 4.161, 12.028], [5.534, 7.743, 13.072], [8.869, 9.674, 16.48], [9.158, 7.433, 17.187], [9.224, 3.086, 18.459], [1.509, 1.066, 20.968], [3.131, 3.218, 11.211], [8.176, 4.435, 14.52], [5.15, 6.011, 17.184], [6.635, 1.425, 13.51]]}, "notes_on_the_results": {"known_limit": "Where our DFT code holds a lanthanide's 4f shell in the core, it uses pslibrary's PAW files with an added f projector. That projector was set by agreement with VASP, so a repeat in VASP isn't wholly independent. "}, "run_times": ["melt and quench of 2 cells with the learned potential PET-MAD, 64 runs (164 atoms): 2,078 to 4,706 s each on 4 vCPUs (AMD EPYC, Intel Xeon).", "r²SCAN relaxation in our DFT code, 128 runs (164 atoms): 149 to 1,070 s each on 16 vCPUs (AMD EPYC, Intel Xeon).", "HSE06 single point in our DFT code, 4 runs (164 atoms): 526 to 915 s each on 16 vCPUs (AMD EPYC, Intel Xeon)."]}